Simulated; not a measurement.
{"formula": "TlMgCrF6", "space_group": "Ima2", "property": "electric field gradients and quadrupole couplings", "method": {"name": "r²SCAN+U (U = 1 eV on Cr)", "program": "dft", "known_error": "In our tests on 74 crystals, none a known magnet or with a U, 83 quadrupole couplings lay typically 10% from the measured ones, but small ones can be far off, and in four salts with nearly degenerate d orbitals Fe's Mössbauer splittings were mostly 1.6 to 3 times too large."}, "notes": ["The gradients are for atoms at rest. Vzz is the tensor's principal value of largest size. A coupling is the size of eQVzz/h, for the isotope's tabulated quadrupole moment Q (Stone, IAEA, INDC(NDS)-0833, 2021). A site's number counts its element's sites in the structure's order.", "Spin–orbit coupling is left out, which can move the gradients at and beside Tl. In our tests it moved some heavy elements' by next to nothing, and Bi's in Bi₂Se₃ by over half.", "We haven't compared a gradient at Tl with measurement, so the known error doesn't cover it.", "The gradients are those of the magnetic state, whose order, uneven filling of the orbitals or slight distortion can give a site a gradient or an asymmetry that the structure's symmetry forbids. Where it makes a site's atoms differ, the largest is given. An NQR line leaves out the hyperfine field of that order, which would split it.", "The remaining notes are on the crystal's structure and ground state.", "In our tests on five chlorides and bromides, the gap in r²SCAN with a U was up to 1.5 eV too narrow. We have tested no fluoride, whose gap may be several eV too narrow.", "r²SCAN+U can choose the wrong magnetic order, or give one to a crystal that really has none."], "caution": "Some of these results are doubtful; see the notes after them.", "values": {"sites": {"Tl": {"Vzz_1e21_V_per_m2": 5.4, "asymmetry": 0.12}, "Mg": {"Vzz_1e21_V_per_m2": -0.72, "asymmetry": 0.07, "Vzz_axis": "towards a neighbouring F", "isotope": "25Mg", "quadrupole_coupling_size_MHz": 3.45, "highest_NQR_line_MHz": 1.03}, "Cr": {"Vzz_1e21_V_per_m2": 3.03, "asymmetry": 0.23, "isotope": "53Cr", "quadrupole_coupling_size_MHz": 11.0, "highest_NQR_line_MHz": 5.55}, "F1": {"Vzz_1e21_V_per_m2": 2.43, "asymmetry": 0.91}, "F2": {"Vzz_1e21_V_per_m2": 11.3, "asymmetry": 0.32}, "F3": {"Vzz_1e21_V_per_m2": 8.5, "asymmetry": 0.23}, "F4": {"Vzz_1e21_V_per_m2": 7.9, "asymmetry": 0.4}}}, "structure": {"cell": {"a": 7.252, "b": 10.238, "c": 7.271}, "sites": [["Tl", "4b", 0.25, 0.1605, 0], ["Mg", "4a", 0, 0, 0.4061], ["Cr", "4b", 0.25, 0.7498, 0.1515], ["F", "4b", 0.25, 0.0732, 0.3909], ["F", "4b", 0.25, 0.6865, 0.4015], ["F", "8c", 0.0592, 0.6305, 0.095], ["F", "8c", 0.0634, 0.6253, 0.7055]], "relaxed_in": "r²SCAN+U (U = 1 eV on Cr)", "starting_structure": "a calculated one from the Alexandria database"}, "ground_state": {"method": "r²SCAN+U", "program": "dft", "energy_above_hull_meV_per_atom": 0, "magnetic_order": "antiferromagnetic", "kind_of_order_is_decided_in_this_method": false}, "notes_on_the_results": {"notes": ["Among the atoms of Mg, Vzz lies along 2 different directions.", "Where the asymmetry is near 1, Vzz's sign and axis say little.", "The remaining notes are on the crystal's structure and ground state.", "The crystal's relaxation began in space group Imma with 18 atoms in the primitive cell, and didn't keep that symmetry.", "The magnetic order is undecided, since the lowest states are too close to rank with confidence.", "The gap depends on the order: in r²SCAN+U and on the same k-points, another state, with a net moment of 3.0 μB per formula unit, has a gap that is 0.45 eV narrower."]}, "run_times": {"this_property": ["r²SCAN+U single point with electric field gradients (36 atoms, 108 k-points, spin-polarised): 2.0 min on 16 vCPUs (Intel Xeon)."]}}